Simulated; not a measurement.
{"formula": "Cu2MnAl", "space_group": "Fm-3m", "property": "a calculation that gave no result", "of": "the formation energy and the cohesive energy", "method": {"name": "the RPA on formation and cohesion, starting from the crystal as relaxed in r²SCAN", "program": "VASP 6.6.1", "in_general": "Exact exchange plus correlation in the random-phase approximation (RPA), on r²SCAN's orbitals, for the relaxed crystal, its elements and most free atoms, without vibrations. It takes metals and magnets. In our tests it missed 41 measured formation enthalpies by 0.05 eV per atom on average, and r²SCAN by 0.07. Twelve light insulators' cohesive energies were 0.1 to 0.4 eV per atom below the measurements in Goldzak et al. (2022). VASP gives the exchange and correlation energies. In a second check, our DFT code repeats them for the crystal and most elements, but no free atom. Our own scripts combine and extrapolate runs with several cutoffs, k-meshes, boxes and frozen cores."}, "notes": ["Its times may leave out other runs that it had begun."], "structure": {"cell": {"a": 5.907}, "sites": [["Cu", "8c", 0.25, 0.25, 0.25], ["Mn", "4a", 0, 0, 0], ["Al", "4b", 0.5, 0.5, 0.5]], "relaxed_in": "r²SCAN", "starting_structure": "a measured one from the Crystallography Open Database"}, "notes_on_the_results": {"notes": ["r²SCAN's electrons, on which the RPA rests, did not reach self-consistency."]}, "run_times": {"this_calculation": ["Choice of k-meshes: 1 s on 4 vCPUs (Intel Xeon).", "VASP, r²SCAN ground state, 2 runs (4 atoms, spin-polarised): 18 s (3×3×3 k-mesh) and 6.4 min (18×18×18 k-mesh) on 16 vCPUs.", "VASP, r²SCAN ground state, with its SCF unconverged (4 atoms, 3×3×3 k-mesh, spin-polarised): 75 s on 16 vCPUs (AMD EPYC).", "Together these used 2.1 vCPU-hours."]}}